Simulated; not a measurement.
{"formula": "Mg2AuGaSe4", "space_group": "I-42m", "property": "Seebeck coefficient against doping and temperature", "of": {"carriers": "holes"}, "method": {"name": "Boltzmann equation at a constant relaxation time, on HSE06's bands with spin–orbit coupling, as our own script fitted them to its levels and r²SCAN's", "program": "The DFT code and BoltzTraP2 26.3.1", "known_error": "In our only tests with gaps over 1 eV in r²SCAN, on three oxides and TiCoSb, whose gaps reach 2.2 eV, it fell short of all 14 measured coefficients, typically by a third."}, "notes": ["BoltzTraP2 interpolated the bands from 172 k-points that symmetry leaves distinct, and misses further points near the edges by about 2 meV.", "Each mass is that of one parabolic band with as many holes and the same conductivity or Seebeck coefficient.", "The values without an axis are for grains of all orientations side by side.", "While one sign of carrier conducts, the coefficient depends on how the relaxation time changes with energy, and not on its length. The second set of values has scattering in proportion to the density of states, which in doped crystals missed measurements by more, nearly always falling short, and sometimes had the wrong sign.", "Doping only moves the Fermi level in the static crystal's bands, which is crude at 10²¹ per cm³. Phonon drag and polarons are left out, and whether the crystal can be so doped or so heated isn't calculated.", "The remaining notes are on the crystal's structure and ground state.", "The gap in r²SCAN+rVV10 is typically 20 to 30% too narrow, by our tests."], "caution": "Some of these results are doubtful; see the notes after them.", "structure": {"cell": {"a": 5.939, "c": 11.346}, "sites": [["Mg", "4d", 0, 0.5, 0.25], ["Au", "2a", 0, 0, 0], ["Ga", "2b", 0, 0, 0.5], ["Se", "8i", 0.2343, 0.2343, 0.3778]], "relaxed_in": "r²SCAN+rVV10", "starting_structure": "a calculated one from the Alexandria database"}, "values": {"net_doping_per_cm3": [1e+18, 1e+19, 1e+20, 1e+21], "seebeck_coefficient_microvolt_per_K": {"300 K": [632, 438, 265, 128], "600 K": [765, 567, 371, 185], "900 K": [817, 619, 421, 228]}, "seebeck_coefficient_with_scattering_by_density_of_states_microvolt_per_K": {"300 K": [463, 269, 102, 27], "600 K": [633, 435, 244, 98], "900 K": [730, 533, 338, 172]}, "seebeck_coefficient_by_axis_microvolt_per_K": {"a": {"300 K": [649, 454, 277, 132], "600 K": [774, 576, 380, 192], "900 K": [827, 628, 430, 237]}, "c": {"300 K": [596, 403, 238, 114], "600 K": [740, 542, 346, 163], "900 K": [784, 586, 388, 193]}}, "conductivity_over_relaxation_time_1e18_per_ohm_m_s": {"300 K": [0.02, 0.2, 1.8, 14], "600 K": [0.012, 0.12, 1.2, 10], "900 K": [0.0094, 0.094, 0.93, 8.6]}, "conductivity_over_relaxation_time_by_axis_1e18_per_ohm_m_s": {"a": {"300 K": [0.02, 0.2, 1.9, 15], "600 K": [0.013, 0.13, 1.3, 12], "900 K": [0.011, 0.11, 1.1, 10]}, "c": {"300 K": [0.02, 0.19, 1.6, 11], "600 K": [0.0094, 0.093, 0.91, 7.4], "900 K": [0.0063, 0.063, 0.62, 5.5]}}, "fermi_level_below_the_valence_band_top_eV": {"300 K": [-0.1, -0.04, 0.02, 0.1], "600 K": [-0.31, -0.19, -0.07, 0.06], "900 K": [-0.54, -0.36, -0.18, 0.01]}, "conductivity_mass_in_electron_masses": {"300 K": [1.4, 1.4, 1.6, 2.0], "600 K": [2.3, 2.3, 2.4, 2.7], "900 K": [3.0, 3.0, 3.0, 3.3]}, "seebeck_mass_in_electron_masses": {"300 K": [2.9, 3.0, 3.6, 4.9], "600 K": [4.1, 4.1, 4.2, 4.2], "900 K": [4.1, 4.1, 4.1, 4.1]}, "highest_power_factor_over_relaxation_time_1e10_W_per_m_K2_s": {"300 K": 23, "600 K": 36, "900 K": 44}, "doping_at_that_power_factor_per_cm3": {"300 K": 8e+20, "600 K": 1e+21, "900 K": 1e+21}, "seebeck_coefficient_at_that_power_factor_microvolt_per_K": {"300 K": 144, "600 K": 185, "900 K": 228}, "gap_of_these_bands_eV": 1.85}, "ground_state": {"method": "r²SCAN+rVV10", "program": "dft", "energy_above_hull_meV_per_atom": 77, "magnetic_order": "none"}, "notes_on_the_results": {"notes": ["The bands are r²SCAN's, corrected by a fit to HSE06's own levels at 39 k-points. Near the edges the fit misses a point that is left out of it by about 5 meV, on average.", "The bands have a gap of 1.85 eV, against a gap of 1.33 eV in r²SCAN with spin–orbit coupling.", "Within 0.3 eV of their top, the valence bands have maxima at Γ (one valley), at Γ (one valley, 0.08 eV lower) and at Γ (one valley, 0.21 eV lower).", "The highest power factor is sought among the dopings of 10¹⁷ to 10²¹ per cm³ that give the coefficient the carriers' own sign, and leave the Fermi level within 0.5 eV of the gap. At 600 and 900 K it is still rising at one of those limits."]}, "run_times": {"this_property": ["r²SCAN single point, 2 runs (8 atoms): 16 s (75 k-points) and 20 s (200 k-points) on 4 vCPUs (AMD EPYC).", "r²SCAN single point with band energies, 2 runs (8 atoms, 75 k-points): 14 s (bands at 10 k-points) and 21 s (bands at 49 k-points) on 4 vCPUs (AMD EPYC).", "r²SCAN+SOC single point with band energies, 4 runs (8 atoms, 75 k-points): from 12 s (bands at 16 k-points) to 46 s (bands at 126 k-points) on 16 vCPUs, summing to 2.0 min.", "r²SCAN+SOC single point with band energies, 3 runs (8 atoms, 75 k-points): from 38 s (bands at 5 k-points) to 47 s (bands at 10 k-points) on 4 vCPUs (Intel Xeon), summing to 2.1 min.", "Gaussian-process model of a hybrid's correction to the bands, 3 runs: 1 s each on 4 vCPUs (AMD EPYC), summing to 3 s.", "HSE06+SOC single point with band energies, 2 runs (8 atoms, 16 k-points, light settings): 2.5 min (bands at 15 k-points) and 2.7 min (bands at 19 k-points) on 16 vCPUs (Intel Xeon).", "BoltzTraP2, band interpolation and Boltzmann transport (8 atoms, 10 bands, 172 irreducible k-points): 7 s on 4 vCPUs (AMD EPYC).", "BoltzTraP2, band interpolation and search for valleys (8 atoms, 10 bands, 172 irreducible k-points): 7 s on 4 vCPUs (AMD EPYC).", "Together these used 2.2 vCPU-hours."]}}